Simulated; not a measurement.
{"formula": "Au4AlSn", "space_group": "C2/m", "property": "orbital make-up of the electronic states", "method": {"name": "r²SCAN, with Löwdin's projections of the states", "program": "our DFT code", "known_error": "In our tests on 61 crystals, our DFT code and VASP agreed within 0.05 eV on a centre and 1 point on a share nine times in ten, but another choice of orbitals often changes a share by 10 to 60% of itself, and typically moves a centre by 0.1 eV, or by 0.3 for an early metal's d and 0.7 for a metal's p."}, "notes": ["Our DFT code projects the states on free atoms' orbitals, made orthogonal by Löwdin's method, and our own script averages over energy, so counts and shares are approximate.", "A shell's centre is the mean energy of the middle 80% of its filled states, over all its element's atoms, and its marks are the means around their 10% and 90% points. Its count includes its share of the bonds, so a formally empty shell has one too.", "Energies are from the Fermi level, and states are counted down to −12 eV, or −17 for Al 3p, Sn 5s and Sn 5p. A shell may have gaps between its marks, so its centre is a mean and needn't be a level. Weight in a distant band can pull a mark far out, and the centre too.", "Densities of states are of both spins, and are converged to about 5%, except beside narrow peaks and in dips. Those at the Fermi level are averaged over about 0.1 eV, so beside a steep edge they take in its tail.", "The rest of the states lies in shells that aren't named, such as most elements' outer s, or in no orbital, as between the atoms. Most metals' empty p shells aren't projected on, so their neighbours' counts and shares take in part of that weight.", "These states are calculated without spin–orbit coupling, which would split Au 5d and Sn 5p."], "values": {"filled_shells": {"Au 5d": {"electrons_per_atom": 9.7, "centre_eV": -4.91, "lower_mark_eV": -6.5, "upper_mark_eV": -3.2}, "Al 3p": {"electrons_per_atom": 2.3, "centre_eV": -4.32, "lower_mark_eV": -7.7, "upper_mark_eV": -0.8}, "Sn 5s": {"electrons_per_atom": 1.7, "centre_eV": -7.09, "lower_mark_eV": -10.4, "upper_mark_eV": -1.3}, "Sn 5p": {"electrons_per_atom": 2.7, "centre_eV": -4.2, "lower_mark_eV": -7.8, "upper_mark_eV": -0.7}}, "states_at_the_fermi_level_per_eV_per_atom": 0.27, "mean_states_per_eV_per_atom_in_ranges_from_the_fermi_level": {"−1.5 to 0 eV": 0.32, "−0.3 to 0 eV": 0.28, "0 to 0.3 eV": 0.26, "0 to 1.5 eV": 0.27}, "shares_at_the_fermi_level_percent": {"Sn 5p": 23, "Au 5d": 17, "Al 3p": 16, "Sn 5s": 5, "the rest": 38}, "states_at_the_fermi_level_per_eV_per_atom_of_its_element": {"Au 5d": 0.069, "Al 3p": 0.27, "Sn 5s": 0.089, "Sn 5p": 0.38}}, "structure": {"cell": {"a": 5.246, "b": 5.054, "c": 8.367, "beta": 92.38}, "sites": [["Au", "4i", 0.0289, 0, 0.6804], ["Au", "4i", 0.4485, 0, 0.1556], ["Al", "2a", 0, 0, 0], ["Sn", "2d", 0, 0.5, 0.5]], "relaxed_in": "r²SCAN", "starting_structure": "a calculated one from the Alexandria database"}, "ground_state": {"method": "r²SCAN", "program": "our DFT code", "energy_above_hull_meV_per_atom": 69, "magnetic_order": "none"}, "notes_on_the_results": {"notes": ["Within 1.5 eV of the Fermi level the density of states, per eV and atom and averaged over about 0.1 eV, is highest (0.37) at the lower end of that range. Within 1.5 eV of the Fermi level it is lowest (0.24) at +0.90 eV."]}, "run_times": {"this_property": ["Our DFT code, r²SCAN single point with density of states (6 atoms, 500 k-points, 2,592-point k-mesh for the density of states): 23 s on 16 vCPUs (AMD EPYC)."]}}